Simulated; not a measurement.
{"material": "amorphous Si₆₄Mg₃₆ oxynitride with 29% N", "nominal_atomic_percent": {"Mg": 14.8, "N": 17.08, "O": 41.81, "Si": 26.31}, "how_its_cells_were_made": "The learned potential PET-MAD-S 1.6 cooled 6 melts of about 98 atoms (starting temperature 3800 to 4200 K) at 83 to 93 K/ps, with its pressure corrected to DFT's, to 45% of their starting temperature, and then to 300 K in a few ps. VASP, in r²SCAN+rVV10 without spin, then relaxed each glass's atoms and volume at 0 K. Springs kept the hot anions from pairing. So fast a quench leaves more disorder than a real glass has, and the composition may really crystallise or unmix.", "cell": "Number 5 of 6. One cell's values scatter about the glass's.", "atoms_in_the_cell": {"Mg": 15, "N": 18, "O": 42, "Si": 27}, "structure": {"method": "A learned potential's quench, last relaxed in r²SCAN+rVV10 by our DFT code.", "cubic_cell_side_angstrom": 10.727, "positions_angstrom": {"Mg": [[1.29, 4.29, 3.75], [3.71, 2.8, 2.97], [4.57, 5.53, 7.3], [7.59, 10.0, 6.43], [3.12, 3.04, 9.1], [5.95, 3.86, 9.94], [10.05, 5.41, 9.15], [1.8, 7.48, 2.73], [4.54, 8.94, 3.16], [9.28, 4.1, 1.87], [1.18, 0.34, 7.01], [5.94, 3.65, 5.04], [9.31, 1.6, 8.21], [9.9, 0.82, 4.69], [10.17, 9.07, 0.58]], "N": [[3.91, 7.1, 3.72], [9.51, 7.15, 10.14], [10.65, 4.9, 0.49], [1.8, 3.12, 1.98], [0.88, 7.35, 7.11], [1.95, 3.37, 7.43], [2.28, 9.44, 8.02], [10.37, 7.32, 4.93], [7.32, 8.16, 0.8], [0.15, 1.45, 0.52], [7.92, 8.04, 6.24], [9.81, 3.55, 8.18], [7.34, 0.69, 8.02], [5.87, 1.95, 3.44], [8.04, 3.47, 5.82], [8.81, 10.35, 1.42], [6.17, 9.97, 2.68], [3.59, 7.17, 6.76]], "O": [[0.02, 0.43, 8.66], [2.48, 3.02, 4.58], [8.44, 9.43, 9.4], [4.64, 10.63, 7.85], [6.3, 5.79, 6.68], [2.74, 7.01, 9.39], [5.2, 10.48, 5.09], [1.24, 9.88, 0.04], [6.18, 6.46, 2.57], [8.43, 2.3, 1.8], [1.92, 5.87, 5.02], [4.61, 4.48, 3.2], [8.6, 5.7, 7.68], [8.18, 8.01, 3.41], [8.3, 5.83, 4.73], [3.14, 1.27, 6.27], [6.22, 3.41, 0.99], [8.67, 6.02, 1.75], [0.01, 4.67, 6.06], [2.58, 0.7, 1.61], [7.11, 3.44, 8.29], [4.16, 6.22, 1.0], [2.52, 4.56, 10.5], [2.95, 8.88, 1.95], [10.72, 9.99, 5.84], [5.04, 2.34, 9.01], [1.82, 5.61, 2.26], [7.01, 7.35, 8.8], [4.31, 3.89, 6.25], [2.02, 8.47, 4.88], [5.68, 1.83, 6.45], [0.13, 7.62, 1.66], [2.43, 1.06, 9.36], [7.5, 4.02, 3.27], [7.83, 0.31, 4.75], [3.81, 9.91, 10.37], [6.49, 10.59, 0.0], [10.02, 4.04, 3.67], [10.67, 1.88, 6.31], [8.54, 1.35, 10.11], [4.61, 5.13, 9.27], [0.33, 1.03, 3.18]], "Si": [[4.62, 5.98, 2.64], [7.59, 0.09, 9.58], [3.36, 10.35, 8.87], [8.63, 4.29, 4.48], [2.95, 3.02, 6.11], [9.2, 1.14, 0.9], [3.08, 7.13, 5.16], [8.65, 7.39, 4.85], [0.53, 6.18, 5.89], [8.37, 4.08, 7.33], [6.4, 0.38, 3.92], [0.31, 3.32, 7.02], [6.83, 2.83, 2.34], [0.9, 0.6, 9.96], [7.37, 6.81, 7.26], [1.48, 4.52, 1.11], [3.55, 5.87, 10.26], [7.54, 7.16, 2.17], [1.17, 1.58, 1.96], [2.44, 7.76, 7.87], [4.61, 0.6, 6.36], [6.26, 2.02, 7.97], [2.72, 9.98, 0.86], [8.01, 7.92, 9.95], [7.17, 9.82, 1.34], [0.58, 8.52, 5.75], [10.04, 6.46, 0.87]]}}, "density": {"method": "The volume that VASP's r²SCAN+rVV10 gave after the learned potential's quench.", "known_error": "It was 4% from the measured density (root mean square) in 45 oxide glasses and dense films.", "g_per_cm3": 2.75}, "thermal_conductivity": {"method": "Calculated by the harmonic theory of Allen and Feldman, in r²SCAN+rVV10 without spin, by our plane-wave PAW DFT code. That relaxed the cell's atoms again at its volume, to 0.003 eV/Å, and found its force constants by perturbation theory, at 500 eV and Γ. They were interpolated to 4×4×4 wavevectors, with the long-ranged forces of the Born charges. A mode's diffusivity sums its couplings to the others by the heat flux, and we gave that sum's delta function a Gaussian's standard deviation of 1.5 meV, which is four spacings of the lower half of the modes. The modes have Bose–Einstein statistics, and the structure is frozen at every temperature. Anharmonicity, the long free paths of sound waves, any electrons' heat and a film's interfaces are left out.", "known_error": "It usually reads low, and it failed its check on films. For about 55 bulk oxide glasses at room temperature, it gave a median 0.8 of the measured value, and 0.65 to 1.1 for eight in ten. About a quarter of those were measured as diffusivities, which we multiplied by our own heat capacities. For 19 oxide and nitride films the median was 0.8 too, but that range was 0.5 to 1.6, and it predicted the changes between one laboratory's films no better than assuming none. In–Zn and In–Ga–Zn oxides read 0.45 to 0.75, and no oxide of Hf or Zr could be checked. Other temperatures are nearly unchecked, and the cold values can be much lower still, as Si₃N₄'s was at 100 K.", "at_300_k_w_per_m_k": 1.07, "along_x_y_and_z_at_300_k_w_per_m_k": [0.948, 1.08, 1.18], "by_temperature_w_per_m_k": {"100 K": 0.479, "150 K": 0.707, "200 K": 0.868, "250 K": 0.984, "300 K": 1.07, "400 K": 1.18, "500 K": 1.25, "600 K": 1.3}}, "dielectric_response": {"method": "Perturbation theory in r²SCAN+rVV10 by our DFT code, on a shifted 2×2×2 mesh, with the ions' part from the harmonic modes at Γ. One soft mode can dominate that part in a cell.", "known_error": "These weren't themselves checked against measurements. In 356 oxide cells both constants were a median 2% above those of a method in VASP, whose static constant erred by about 25% against measured oxides. That one was 1.6 to 1.8 times too high for five of nine films with much La or Zr, and only 0.4 to 0.6 of the four highest measured constants, those of Nb₂O₅, SrTa₂O₆, LaLuO₃ and a bismuth borate.", "electronic_dielectric_constant": 2.9, "static_dielectric_constant": 7.76, "mean_born_charges_e": {"Mg": 2.07, "N": -2.08, "O": -1.82, "Si": 3.07}}, "run_times": ["r²SCAN+rVV10 relaxation, perturbation theory with a field and Allen–Feldman sums in our DFT code (102 atoms): 467 s on 16 vCPUs (AMD EPYC)."]}